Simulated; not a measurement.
{"material": "amorphous SiO₂/largely crystalline HfO₂ with an oxide layer of 50% B and 50% Mo", "family": "dipole layers between amorphous silica and largely crystalline hafnia", "design": {"dopant": "Mo", "codopant": "B", "share": 50}, "added_cations_1e14_per_cm2": {"B": 3.63, "Mo": 3.63}, "method": "Learned potentials made this structure. NEP89 quenched the two films, and PET-MAD relaxed them, and then, with every mass set to 25 u, melted the middle of the stack at 5000 K, held it at 3200 K for 4.5 ps, cooled it to 1400 K in 9 ps and then to 100 K, and relaxed it. r²SCAN at 500 eV (PAW, Γ point, dipole correction) then relaxed it for up to 12 steps, towards 0.12 eV/Å. Atoms tagged 0 stayed where the potentials put them, and those tagged 2 moved as one body. The undoped stacks' and crystalline oxides' values were calculated beforehand in the DFT code, with the same PAW files. A threshold shift is the vacuum step of a blank, which is the same stack with a layer of HfO₂, less this stack's.", "check_against_measurements": "This method missed its check: for six elements, differences between mean shifts were 0.32 V off, where 0.25 was allowed and predicting no change gives 0.44. That supports a large change's direction, and not its size. The other quantities are unchecked. No measured shift was compared for B. No measured shift was compared for Mo.", "limits": "There is no silicon channel, gate metal or fixed charge, and the layer was put at the interface by hand. The potentials have no explicit long-range electrostatics. PET-MAD's energies favour large dipoles more than r²SCAN's do, so it probably exaggerates differences between layers. The slab's free faces can set its gap. The melt's height is fixed by an assumed volume for each oxide, which the added thickness mostly repeats.", "note": "This is one small glass. Its step scatters from glass to glass by 0.6 to 1.2 V, depending on the layer, so only the mean of many is a prediction. A state's shares are as the DFT code divides it among the atoms, and another division would give other shares.", "zero_of_the_shifts": "The blank only adds HfO₂ to HfO₂, which should shift nothing, yet its vacuum step lies 0.26 ± 0.05 V from that of the stack with no layer, for an unknown cause. So the zero of these shifts is unsure by about that much, and those from the blank were mostly more negative than the measured ones. This layer's mean shift is negative from the blank and positive from the stack with no layer, so the calculation doesn't show which way it moves a threshold.", "threshold_shift_of_all_cells_V": {"mean": -0.224, "standard_error": 0.072, "cells": 122, "mean_from_the_stack_with_no_layer": 0.048}, "r2SCAN": {"vacuum_step_hafnia_less_silica_eV": -1.309, "slab_gap_eV": 2.72, "highest_filled_state_shares": {"O": 0.95, "Si": 0.0, "Hf": 0.04, "Mo": 0.0, "B": 0.01}, "lowest_empty_state_shares": {"O": 0.41, "Si": 0.01, "Hf": 0.01, "Mo": 0.56, "B": 0.01}, "threshold_shift_V": -0.335, "largest_force_left_eV_per_angstrom": 0.076, "dopants": {"B": {"effective_coordination_number": 3.22, "oxygen_bond_angstrom": 1.393, "share_of_its_oxygens_on_Si": 0.17, "share_of_its_oxygens_on_Hf": 0.75}, "Mo": {"effective_coordination_number": 4.11, "oxygen_bond_angstrom": 1.801, "share_of_its_oxygens_on_Si": 0.24, "share_of_its_oxygens_on_Hf": 0.47}}, "Si_O_Si_bridges": 44, "oxygens_on_one_Si": 8, "O_O_bonds": 0}, "structure_from_the_learned_potentials": {"cell_angstrom": [10.5, 10.5, 30.0], "elements": "O O O O O O Si Si Si O O O Si O Si Si Si Si O O O O O Si O O O Si O O Si O O O Si O O O Si O O Si O O O O O Si Si O Si O O O O O Si O O Si O Si O Si Si Si O O Si O O O O Hf Hf O Hf Hf O O Hf O O O Hf O O O O O O O Hf O Hf O O O O O Hf Hf O O O Hf Hf Hf O Hf O Hf O O O Hf O Hf O O O O O Hf O O O O O Hf O O Hf O Hf O O O Hf O O Hf Hf O O Mo B Mo O O O Mo O O O Mo O O B O O B O O O O O O O B", "tags": "11001100000011010001100001110101101101101100000100001011100001010101011112222112122221212122212121222122211211112112121221211112221211111111221211111111111111111111111111", "positions_angstrom": [[2.354, 7.714, 12.822], [3.481, 5.57, 13.651], [2.245, 6.961, 6.125], [9.739, 0.756, 5.338], [8.786, 1.411, 9.768], [8.967, 10.241, 11.745], [4.377, 3.445, 6.906], [8.325, 4.834, 6.687], [2.793, 5.748, 7.053], [3.972, 4.904, 6.274], [1.731, 2.239, 8.977], [9.006, 8.667, 5.666], [3.635, 0.967, 11.734], [4.46, 0.558, 10.4], [6.05, 4.673, 8.915], [7.368, 0.01, 11.801], [5.438, 9.182, 6.743], [8.047, 7.608, 6.463], [8.058, 1.578, 7.109], [2.788, 2.305, 11.406], [3.746, 8.03, 10.506], [2.16, 9.079, 7.876], [0.265, 2.458, 6.915], [9.608, 6.411, 8.698], [4.755, 3.789, 8.467], [6.919, 3.647, 9.846], [6.22, 5.681, 12.942], [9.87, 0.399, 10.561], [3.973, 8.956, 6.067], [8.865, 3.468, 11.388], [6.451, 1.424, 6.987], [6.787, 9.968, 13.204], [9.37, 5.444, 12.755], [10.213, 9.863, 7.546], [9.837, 4.736, 11.313], [0.803, 4.07, 10.942], [1.187, 9.284, 5.468], [5.685, 6.163, 9.419], [4.664, 5.201, 12.577], [9.506, 5.06, 7.799], [9.525, 5.918, 10.237], [2.646, 6.874, 14.2], [5.422, 9.258, 8.386], [1.712, 4.614, 7.525], [3.032, 2.526, 6.793], [6.487, 8.022, 6.336], [5.645, 2.652, 6.275], [4.14, 6.591, 9.832], [9.346, 2.083, 6.249], [3.34, 6.514, 8.366], [2.411, 8.58, 6.34], [6.914, 4.845, 7.534], [6.732, 9.866, 10.456], [8.411, 7.38, 8.072], [0.241, 9.676, 9.897], [7.056, 1.628, 11.678], [1.43, 2.572, 10.582], [0.404, 7.352, 8.469], [8.251, 6.157, 5.75], [1.647, 2.975, 7.547], [6.047, 0.08, 6.183], [3.383, 8.638, 11.999], [5.942, 1.275, 8.52], [7.852, 2.533, 10.57], [10.173, 9.781, 5.924], [5.61, 10.472, 9.45], [8.738, 3.546, 5.765], [4.507, 1.171, 13.104], [0.667, 8.96, 8.489], [3.996, 5.577, 11.116], [0.429, 1.447, 11.15], [2.731, 10.122, 11.939], [8.282, 3.399, 18.458], [2.045, 4.402, 23.129], [9.042, 4.396, 23.135], [0.294, 0.261, 22.838], [0.299, 6.986, 24.231], [7.386, 7.466, 20.687], [6.082, 7.62, 16.627], [7.296, 5.512, 22.85], [4.101, 8.367, 16.871], [7.296, 0.262, 22.844], [5.548, 5.842, 24.662], [0.278, 2.983, 22.646], [3.795, 1.733, 24.23], [6.753, 5.535, 19.763], [2.043, 0.593, 24.648], [3.793, 1.0, 19.104], [5.542, 3.03, 24.615], [0.338, 6.045, 17.934], [2.054, 8.286, 24.594], [3.812, 8.235, 22.642], [0.29, 1.734, 24.23], [2.149, 4.113, 20.901], [3.803, 6.988, 24.23], [1.059, 1.181, 18.111], [9.049, 8.283, 24.608], [3.697, 7.611, 15.16], [2.049, 5.846, 24.654], [2.037, 3.033, 24.596], [5.549, 9.648, 23.126], [0.23, 7.977, 20.57], [9.045, 0.588, 24.655], [3.798, 0.262, 22.836], [5.553, 8.284, 24.605], [5.658, 0.107, 19.325], [3.777, 7.747, 20.624], [5.548, 4.397, 23.138], [0.539, 3.788, 18.875], [2.183, 10.219, 19.1], [3.972, 8.915, 19.002], [3.681, 2.646, 20.423], [5.54, 0.588, 24.653], [5.787, 2.012, 20.122], [5.506, 6.759, 21.234], [7.293, 1.734, 24.237], [2.098, 9.286, 20.95], [9.044, 9.647, 23.128], [1.951, 1.522, 20.603], [9.052, 5.84, 24.659], [3.803, 2.984, 22.649], [8.998, 9.424, 20.905], [3.8, 5.51, 22.845], [0.982, 7.729, 16.922], [2.317, 9.361, 17.035], [5.286, 4.266, 20.979], [2.902, 1.649, 16.196], [9.036, 3.031, 24.613], [7.291, 2.981, 22.652], [2.047, 9.652, 23.122], [7.467, 8.17, 18.798], [0.295, 5.509, 22.844], [2.112, 5.354, 19.024], [9.3, 8.245, 16.585], [0.292, 2.719, 20.581], [9.06, 3.931, 21.048], [9.195, 6.762, 20.696], [5.975, 1.325, 15.443], [9.64, 4.385, 17.411], [1.879, 6.78, 20.457], [0.293, 8.233, 22.645], [7.301, 6.988, 24.237], [7.299, 3.546, 20.173], [7.302, 8.232, 22.647], [3.093, 3.521, 18.446], [7.957, 5.236, 13.99], [5.614, 0.116, 15.898], [1.938, 2.494, 17.281], [9.565, 1.187, 20.363], [4.853, 3.585, 12.576], [2.733, 6.841, 17.634], [5.364, 2.625, 14.118], [4.173, 5.916, 19.592], [4.371, 3.463, 15.164], [5.263, 9.622, 14.991], [7.772, 7.492, 17.15], [8.918, 4.5, 15.327], [1.289, 6.848, 15.11], [5.381, 5.579, 20.341], [7.776, 6.716, 14.824], [7.655, 0.225, 19.383], [8.729, 0.136, 20.177], [0.562, 8.822, 18.811], [0.742, 3.421, 16.333], [4.805, 8.757, 12.791], [5.582, 9.376, 20.94], [6.944, 3.552, 14.155], [8.138, 5.822, 17.429], [5.434, 10.209, 17.207], [5.576, 9.484, 13.639]]}, "structure_after_r2SCAN": {"cell_angstrom": [10.5, 10.5, 30.0], "elements": "O O O O O O Si Si Si O O O Si O Si Si Si Si O O O O O Si O O O Si O O Si O O O Si O O O Si O O Si O O O O O Si Si O Si O O O O O Si O O Si O Si O Si Si Si O O Si O O O O Hf Hf O Hf Hf O O Hf O O O Hf O O O O O O O Hf O Hf O O O O O Hf Hf O O O Hf Hf Hf O Hf O Hf O O O Hf O Hf O O O O O Hf O O O O O Hf O O Hf O Hf O O O Hf O O Hf Hf O O Mo B Mo O O O Mo O O O Mo O O B O O B O O O O O O O B", "tags": "11001100000011010001100001110101101101101100000100001011100001010101011112222112122221212122212121222122211211112112121221211112221211111111221211111111111111111111111111", "positions_angstrom": [[2.369, 7.562, 12.589], [3.507, 5.389, 13.493], [2.245, 6.961, 6.125], [9.739, 0.756, 5.338], [8.822, 1.442, 9.76], [9.002, 10.244, 11.729], [4.377, 3.445, 6.906], [8.325, 4.834, 6.687], [2.793, 5.748, 7.053], [3.972, 4.904, 6.274], [1.731, 2.239, 8.977], [9.006, 8.667, 5.666], [3.63, 0.909, 11.706], [4.457, 0.509, 10.376], [6.05, 4.673, 8.915], [7.405, -0.009, 11.753], [5.438, 9.182, 6.743], [8.047, 7.608, 6.463], [8.058, 1.578, 7.109], [2.808, 2.266, 11.396], [3.765, 8.027, 10.39], [2.16, 9.079, 7.876], [0.265, 2.458, 6.915], [9.608, 6.411, 8.698], [4.755, 3.789, 8.467], [6.924, 3.648, 9.848], [6.29, 5.564, 12.797], [9.899, 0.415, 10.553], [3.973, 8.956, 6.067], [8.869, 3.496, 11.394], [6.451, 1.424, 6.987], [6.807, 9.881, 13.111], [9.516, 5.464, 12.692], [10.213, 9.863, 7.546], [9.893, 4.729, 11.268], [0.842, 4.06, 10.897], [1.187, 9.284, 5.468], [5.724, 6.186, 9.374], [4.728, 5.079, 12.453], [9.506, 5.06, 7.799], [9.532, 5.909, 10.219], [2.653, 6.703, 13.957], [5.422, 9.258, 8.386], [1.712, 4.614, 7.525], [3.032, 2.526, 6.793], [6.487, 8.022, 6.336], [5.645, 2.652, 6.275], [4.177, 6.584, 9.781], [9.346, 2.083, 6.249], [3.34, 6.514, 8.366], [2.411, 8.58, 6.34], [6.914, 4.845, 7.534], [6.783, 9.875, 10.397], [8.411, 7.38, 8.072], [0.266, 9.697, 9.887], [7.085, 1.611, 11.662], [1.459, 2.558, 10.576], [0.404, 7.352, 8.469], [8.251, 6.157, 5.75], [1.647, 2.975, 7.547], [6.047, 0.08, 6.183], [3.377, 8.59, 11.877], [5.942, 1.275, 8.52], [7.869, 2.543, 10.566], [10.173, 9.781, 5.924], [5.624, 10.466, 9.434], [8.738, 3.546, 5.765], [4.528, 1.076, 13.05], [0.667, 8.96, 8.489], [4.049, 5.522, 11.02], [0.446, 1.458, 11.165], [2.709, 10.069, 11.892], [8.464, 3.114, 18.091], [2.223, 4.017, 22.762], [9.22, 4.011, 22.768], [0.471, -0.124, 22.47], [0.476, 6.6, 23.863], [7.533, 7.115, 20.322], [6.154, 7.382, 16.323], [7.474, 5.126, 22.483], [4.23, 8.164, 16.558], [7.474, -0.123, 22.477], [5.725, 5.457, 24.294], [0.455, 2.597, 22.279], [3.972, 1.348, 23.863], [6.918, 5.198, 19.398], [2.221, 0.208, 24.28], [3.997, 0.68, 18.795], [5.72, 2.645, 24.247], [0.491, 5.815, 17.658], [2.231, 7.9, 24.226], [3.99, 7.85, 22.274], [0.467, 1.349, 23.862], [2.321, 3.766, 20.543], [3.981, 6.602, 23.862], [1.237, 0.938, 17.775], [9.226, 7.898, 24.24], [3.711, 7.496, 14.847], [2.227, 5.461, 24.286], [2.214, 2.647, 24.229], [5.726, 9.262, 22.758], [0.393, 7.609, 20.212], [9.222, 0.202, 24.288], [3.975, -0.123, 22.468], [5.731, 7.899, 24.238], [5.867, -0.21, 19.033], [3.958, 7.418, 20.258], [5.726, 4.012, 22.771], [0.732, 3.521, 18.514], [2.344, 9.955, 18.8], [4.134, 8.625, 18.667], [3.867, 2.328, 20.061], [5.717, 0.202, 24.286], [5.984, 1.691, 19.789], [5.664, 6.395, 20.887], [7.47, 1.348, 23.87], [2.282, 8.935, 20.609], [9.222, 9.262, 22.761], [2.14, 1.194, 20.252], [9.229, 5.455, 24.292], [3.98, 2.598, 22.282], [9.19, 9.079, 20.553], [3.978, 5.124, 22.478], [1.098, 7.523, 16.654], [2.442, 9.155, 16.753], [5.44, 3.93, 20.604], [3.036, 1.4, 15.794], [9.213, 2.646, 24.246], [7.468, 2.595, 22.285], [2.224, 9.266, 22.754], [7.528, 7.905, 18.474], [0.472, 5.123, 22.477], [2.307, 5.071, 18.644], [9.41, 8.045, 16.328], [0.483, 2.399, 20.2], [9.237, 3.557, 20.674], [9.347, 6.414, 20.312], [6.104, 1.2, 15.267], [9.814, 4.15, 17.099], [2.059, 6.439, 20.105], [0.47, 7.848, 22.277], [7.478, 6.602, 23.869], [7.472, 3.219, 19.795], [7.48, 7.847, 22.28], [3.267, 3.208, 18.079], [8.042, 5.102, 13.801], [5.718, -0.006, 15.701], [2.089, 2.234, 16.906], [9.846, 0.807, 19.969], [4.924, 3.47, 12.446], [2.868, 6.604, 17.287], [5.459, 2.532, 14.002], [4.355, 5.596, 19.198], [4.54, 3.416, 15.077], [5.22, 9.539, 14.812], [7.877, 7.258, 16.811], [9.019, 4.319, 15.084], [1.3, 6.63, 14.84], [5.544, 5.242, 19.972], [7.878, 6.559, 14.686], [7.855, -0.066, 19.081], [8.96, -0.207, 19.825], [0.706, 8.567, 18.511], [0.881, 3.186, 15.98], [4.824, 8.698, 12.61], [5.757, 8.996, 20.602], [7.05, 3.423, 13.957], [8.304, 5.617, 17.156], [5.669, 10.009, 16.976], [5.57, 9.411, 13.479]]}, "run_times": ["melt and quench of 2 cells with the learned potential PET-MAD, 64 runs (170 atoms): 2,168 to 5,358 s each on 4 vCPUs (AMD EPYC, Intel Xeon).", "r²SCAN relaxation, 128 runs (170 atoms): 112 to 1,341 s each on 16 vCPUs (AMD EPYC, Intel Xeon).", "HSE06 single point, 4 runs (170 atoms): 652 to 922 s each on 16 vCPUs (AMD EPYC, Intel Xeon)."]}